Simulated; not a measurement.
{"formula": "Ti4CAs2", "space_group": "Pbam", "property": "magnetic moments under pressure", "method": {"name": "r²SCAN, from cells of slightly less and more volume with the shape and atoms relaxed, at 0 K", "program": "dft", "known_error": "In our tests of r²SCAN on three strongly magnetic metals, the net moment's fall with pressure was within 12% of the measured one in two of them, but three times too small in YFe₂, and in 29 crystals whose d ln m/d ln V was 1 or more, another meta-GGA found no magnetic order in half, and typically differed by a factor of two in the rest."}, "caution": "Some of these results are doubtful; see the notes after them.", "structure": {"cell": {"a": 6.406, "b": 9.81, "c": 3.41}, "sites": [["Ti", "4g", 0.124, 0.191, 0], ["Ti", "4h", 0.1968, 0.9401, 0.5], ["C", "2a", 0, 0, 0], ["As", "4h", 0.0762, 0.6667, 0.5]], "relaxed_in": "r²SCAN", "starting_structure": "a calculated one from the Alexandria database"}, "values": {"log_moment_slope_with_log_volume": null, "hydrostatic_bulk_modulus_GPa": 133}, "ground_state": {"method": "r²SCAN", "program": "dft", "energy_above_hull_meV_per_atom": 52, "magnetic_order": "ferromagnetic", "kind_of_order_is_decided_in_this_method": false}, "notes_on_the_results": {"notes": ["With 2% less and more volume (steps of 0.02 in ln V), and the shape and atoms relaxed, in the same magnetic order, the pressure changes by +2.81 and −2.52 GPa, which is a bulk modulus of 133 GPa. Each 1% of volume changes a by 0.10%, b by 0.42% and c by 0.48%.", "The integral of the spin density's size, which is 0.14 μB per atom, changes by +3.32% when squeezed and by −19.04% when stretched. Those make no single slope, as where the spin state changes. The squeezed side alone gives a d ln m/d ln V of −1.66 and the stretched side −9.52, and neither counts as a result.", "The remaining notes are on the crystal's structure and ground state.", "The magnetic order is undecided, since the lowest states are too close to rank with confidence. DFT often gives a metal weak moments that the real one lacks, so this one's may not be real."]}, "run_times": {"this_property": ["r²SCAN relaxation in a fixed cell, 8 runs (14 atoms, 432 k-points, spin-polarised): from 33 s (1 step) to 1.9 min (4 steps) on 16 vCPUs (Intel Xeon), summing to 9.6 min."]}}